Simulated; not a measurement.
{"formula": "Na2In2(HPO4)4·H2O", "space_group": "P-1", "property": "Bader charges", "method": {"name": "r²SCAN, with Bader's analysis of the density", "program": "our DFT code", "known_error": "In our tests on over 100 crystals, our DFT code's and VASP's mean charges of an element differed by 0.01 e in the median, and by about 0.3 e at most, in perchlorates, where our DFT code's match a calculation with all the electrons."}, "notes": ["Sites are numbered by element in the order of the structure's list, and are given only where an element's atoms differ by 0.05 e or more.", "A Bader charge is not an oxidation state: in a salt it's usually smaller, and in an alloy it also counts how the atoms share the space.", "Our own script averages the atoms' charges, and gives any maximum of the density on a bond between two like atoms of a non-metal or metalloid to those atoms.", "The remaining notes are on the crystal's structure and ground state.", "The gap in r²SCAN is typically 20 to 30% too narrow, by our tests."], "values": {"mean_charges_e": {"Na": 0.91, "In": 2.14, "H": 0.65, "P": 3.89, "O": -1.5}, "charges_of_unlike_sites_e": {"H1": 0.67, "H2": 0.66, "H3": 0.66, "H4": 0.59, "H5": 0.67, "H6": 0.64, "O1": -1.47, "O2": -1.55, "O3": -1.46, "O4": -1.54, "O5": -1.54, "O6": -1.55, "O7": -1.52, "O8": -1.52, "O9": -1.48, "O10": -1.53, "O11": -1.52, "O12": -1.53, "O13": -1.24, "O14": -1.53, "O15": -1.53, "O16": -1.52, "O17": -1.49}, "mean_basin_volumes_Å3": {"Na": 8.9, "In": 11.3, "H": 1.8, "P": 2.8, "O": 16.6}}, "structure": {"cell": {"a": 9.367, "b": 9.247, "c": 9.4, "alpha": 61.36, "beta": 89.85, "gamma": 80.61}, "sites": [["Na", "2i", 0.1894, 0.4834, 0.2979], ["Na", "2i", 0.2592, 0.9194, 0.1803], ["In", "2i", 0.1294, 0.2644, 0.7836], ["In", "2i", 0.3685, 0.7509, 0.7051], ["H", "2i", 0.0461, 0.1096, 0.2935], ["H", "2i", 0.1267, 0.117, 0.5125], ["H", "2i", 0.2175, 0.5501, -0.0116], ["H", "2i", 0.3854, 0.6149, 0.4009], ["H", "2i", 0.4942, 0.0482, 0.2009], ["H", "2i", 0.4531, 0.5964, 0.2569], ["P", "2i", 0.0828, 0.6929, 0.5432], ["P", "2i", 0.0947, 0.8517, 0.909], ["P", "2i", 0.3631, 0.3426, 0.9939], ["P", "2i", 0.3845, 0.1608, 0.5828], ["O", "2i", 0.0456, 0.0646, 0.2171], ["O", "2i", 0.0446, 0.6898, 0.3884], ["O", "2i", 0.0396, 0.1762, 0.435], ["O", "2i", 0.0521, 0.7364, 0.0766], ["O", "2i", 0.0799, 0.5289, 0.6977], ["O", "2i", 0.1605, 0.992, 0.9086], ["O", "2i", 0.1946, 0.7427, 0.8544], ["O", "2i", 0.2266, 0.7543, 0.5285], ["O", "2i", 0.2563, 0.431, 0.0718], ["O", "2i", 0.2719, 0.2898, 0.6007], ["O", "2i", 0.2892, 0.2212, 0.9669], ["O", "2i", 0.3114, 0.0226, 0.5852], ["O", "2i", 0.364, 0.6382, 0.2909], ["O", "2i", 0.4094, 0.4788, 0.8375], ["O", "2i", 0.4508, 0.259, 0.4246], ["O", "2i", 0.4932, 0.2359, 0.1196], ["O", "2i", 0.4929, 0.9245, 0.2718]], "relaxed_in": "r²SCAN", "starting_structure": "a measured one from the Crystallography Open Database"}, "ground_state": {"method": "r²SCAN", "program": "our DFT code", "energy_above_hull_meV_per_atom": 0, "magnetic_order": "none"}, "run_times": {"this_property": ["Our DFT code, r²SCAN single point with Bader charges (62 atoms, 60 k-points): 67 s on 16 vCPUs (AMD EPYC)."]}}